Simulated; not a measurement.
{"formula": "K2TlTaO4", "space_group": "Fmm2", "property": "relaxed structure and formation energy", "method": {"name": "r²SCAN", "program": "our DFT code", "known_error": "On oxides and halides in our tests, it missed measured formation enthalpies by 0.07 eV per atom and volumes by 1% on average. Its competing phases and elements may have used any of our builds. Put on one zero, their energies agreed within 0.13 meV per atom in nine of ten, but about one magnetic run in fifty ended in another state."}, "notes": ["The values with spin–orbit coupling rest on a further run, with no atom moved. All the others leave it out. In our tests on six compounds, our DFT code and VASP differed by 0.01 eV per atom on average in the coupling's effect on the formation energy.", "The hull is built from a list of measured and predicted phases of these elements, in the same method. Most of those were relaxed by a learned potential and then loosely by DFT, which in a few left the potential's cell as it was.", "In our tests the cohesive energies of 22 transition metals missed by 0.4 eV per atom on average, and a compound carries its elements' errors in proportion.", "Without spin–orbit coupling, which lowers free atoms of Tl, Pb, Bi and Po, the cohesive energy is too high.", "A label such as O1 counts that element's sites, in the structure's order.", "The formation energy is relative to bcc K, hcp Tl, bcc Ta and O₂ molecules.", "Our list of phases has no other structure of this formula, so none was compared.", "In a wide-gap oxide of Ti, V, Nb, Ta, Mo or W, the gap in r²SCAN is typically 0 to 15% below the measured edge of absorption, by our tests.", "With spin–orbit coupling a gap in r²SCAN is usually too narrow, so it needn't be nearer the real one than the gap without."], "structure": {"cell": {"a": 7.451, "b": 8.479, "c": 10.922}, "sites": [["K", "8b", 0.25, 0.25, 0], ["Tl", "4a", 0, 0, 0.227], ["Ta", "4a", 0, 0, 0.7574], ["O", "8c", 0, 0.1777, 0.6596], ["O", "8d", 0.2052, 0, 0.8562]], "relaxed_in": "r²SCAN", "before_relaxation": {"source": "a calculated one from the Alexandria database", "space_group": "Fmm2", "cell": {"a": 8.025, "b": 8.315, "c": 10.93}, "sites": [["K", "8b", 0.25, 0.25, 0], ["Tl", "4a", 0, 0, 0.2437], ["Ta", "4a", 0, 0, 0.7521], ["O", "8c", 0, 0.1838, 0.6527], ["O", "8d", 0.1912, 0, 0.8519]]}}, "values": {"formation_energy_eV_per_atom": -2.176, "energy_above_hull_meV_per_atom": 93, "cohesive_energy_eV_per_atom": 5.06, "band_gap_eV": 3.33, "gap_is_direct": false, "least_direct_gap_eV": 3.7, "density_g_per_cm3": 5.08, "volume_Å3_per_atom": 21.56, "magnetic_order": "none", "formation_energy_with_spin_orbit_eV_per_atom": -2.155, "band_gap_with_spin_orbit_eV": 3.08, "least_direct_gap_with_spin_orbit_eV": 3.41, "dimensions_of_bonding": 3, "is_polar": true, "nearest_neighbours_Å": {"Ta–O": 1.85, "Tl–O": 2.61, "K–O": 2.62}, "neighbours": {"K": "4 O (2 at 2.62 and 2 at 2.66 Å) [KO₄ tetrahedron, angles 97 to 119°]", "Tl": "4 O (2 at 2.61 and 2 at 2.83 Å) [TlO₄, with angles of 98, 115 and 150°]", "Ta": "4 O (2 at 1.85 and 2 at 1.87 Å) [TaO₄ tetrahedron]", "O1": "1 Ta at 1.85 Å, 2 K at 2.62 Å and 1 Tl at 2.83 Å", "O2": "1 Ta at 1.87 Å, 1 Tl at 2.61 Å and 2 K at 2.66 Å"}, "shortest_distances_of_other_pairs_Å": {"K–K": 3.73, "Tl–Ta": 3.74, "K–Tl": 3.76, "K–Ta": 3.87}, "lowest_mixture_of_other_formulas": [{"formula": "K3TaO4", "space_group": "P-1", "share_of_atoms": 0.5, "formation_energy_eV_per_atom": -2.459, "structure_is_by_analogy": true}, {"formula": "KTaO3", "space_group": "Pm-3m", "share_of_atoms": 0.312, "formation_energy_eV_per_atom": -2.928, "structure_is_from": "the Materials Project"}, {"formula": "Tl2O", "space_group": "R-3m", "share_of_atoms": 0.188, "formation_energy_eV_per_atom": -0.664, "structure_is_from": "the Materials Project"}], "energy_above_that_mixture_meV_per_atom": 93}, "notes_on_the_results": {"notes": ["DFT reaches this structure both by itself and after a learned potential has taken the relaxation's first steps. No distortion of lower symmetry was looked for, except any that an order of spins or orbitals brings, so the crystal may be unstable against one.", "Through its 4 O, Tl shares corners with 4 Ta. Through its 4 O, Ta shares corners with 4 Tl. That count leaves out K.", "No moments survive from a start with parallel spins.", "The band gap is indirect, from the zone-boundary point k = (1, 0, 0) to the zone-boundary point k = (0, 0, 1). The least direct gap lies at the zone-boundary point k = (0.5, 0.5, 0.5). Here k is in the reciprocal axes of the conventional cell."]}, "run_times": {"relaxation_and_ground_state": ["The learned potential PET-MAD, first guess at the structure, which DFT may not use (8 atoms): 12 s on 4 vCPUs (Intel Xeon).", "Our DFT code, r²SCAN single point, 4 runs (8 atoms): from 12 s (45 k-points) to 17 s (245 k-points) on 4 vCPUs (Intel Xeon), summing to 57 s.", "Our DFT code, r²SCAN relaxation, 3 runs (8 atoms): from 8 s (45 k-points, 2 steps) to 35 s (4×4×4 k-mesh, 7 steps) on 4 vCPUs (Intel Xeon), summing to 66 s.", "Our DFT code, r²SCAN single point with band energies, 2 runs (8 atoms, 4×4×4 k-mesh): 14 s (bands at 64 k-points) and 17 s (bands at 15 k-points) on 4 vCPUs (Intel Xeon).", "Our DFT code, r²SCAN+SOC single point with band energies (8 atoms, 45 k-points, bands at 11 k-points): 15 s on 4 vCPUs (Intel Xeon).", "Our DFT code, r²SCAN+SOC single point with band energies (8 atoms, 45 k-points, with a search for the band edges over many further k-points): 8 s on 16 vCPUs (Intel Xeon).", "Together these used 14 vCPU-minutes."]}}